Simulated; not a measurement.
{"formula": "Al(NO3)3·6H2O", "space_group": "C2/c", "property": "electric field gradients and quadrupole couplings", "method": {"name": "r²SCAN+rVV10", "program": "dft", "known_error": "In our tests on 74 crystals, 83 quadrupole couplings of various elements lay typically 10% from the measured ones, and within 25% four times in five, though small ones can be far off."}, "notes": ["The gradients are for atoms at rest. Vzz is the tensor's principal value of largest size. A coupling is the size of eQVzz/h, for the isotope's tabulated quadrupole moment Q (Stone, IAEA, INDC(NDS)-0833, 2021). A site's number counts its element's sites in the structure's order.", "Our tests had no ²H, and no ¹⁴N in a molecule. Where water or a CH₃, NH₃ or NH₄ group turns, a measured coupling is an average, and can be far smaller.", "The remaining notes are on the crystal's structure and ground state.", "In a crystal of molecules, the gap in r²SCAN+rVV10 was typically 35 to 45% narrower than by G₀W₀ in our tests."], "caution": "Some of these results are doubtful; see the notes after them.", "structure": {"cell": {"a": 10.779, "b": 12.049, "c": 8.557, "beta": 93.15}, "sites": [["N", "4e", 0, 0.0433, 0.25], ["N", "8f", 0.153, 0.3939, 0.5215], ["H", "8f", 0.0305, 0.3103, 0.9196], ["H", "8f", 0.1202, 0.3675, 0.7944], ["H", "8f", 0.1057, 0.0979, 0.8938], ["H", "8f", 0.1281, 0.2162, 0.2445], ["H", "8f", 0.1903, 0.336, 0.2605], ["H", "8f", 0.2087, 0.0436, 1.0137], ["Al", "4c", 0.25, 0.25, 0], ["O", "4e", 0, 0.9376, 0.25], ["O", "8f", 0.1053, 0.2996, 0.5071], ["O", "8f", 0.0824, 0.0933, 0.329], ["O", "8f", 0.1164, 0.316, 0.884], ["O", "8f", 0.1368, 0.4519, 0.6397], ["O", "8f", 0.1664, 0.1139, 0.9824], ["O", "8f", 0.1673, 0.2761, 0.1861], ["O", "8f", 0.2177, 0.4306, 0.4149]], "relaxed_in": "r²SCAN+rVV10", "starting_structure": "a measured one from the Crystallography Open Database"}, "values": {"sites": {"N1": {"Vzz_1e21_V_per_m2": -0.44, "asymmetry": 0.91, "isotope": "14N", "quadrupole_coupling_size_MHz": 0.215, "highest_NQR_line_MHz": 0.211}, "N2": {"Vzz_1e21_V_per_m2": -0.33, "asymmetry": 0.62, "isotope": "14N", "quadrupole_coupling_size_MHz": 0.163, "highest_NQR_line_MHz": 0.148}, "H1": {"Vzz_1e21_V_per_m2": 2.87, "asymmetry": 0.18, "isotope": "2H", "quadrupole_coupling_size_MHz": 0.199, "highest_NQR_line_MHz": 0.158}, "H2": {"Vzz_1e21_V_per_m2": 3.03, "asymmetry": 0.16, "isotope": "2H", "quadrupole_coupling_size_MHz": 0.209, "highest_NQR_line_MHz": 0.165}, "H3": {"Vzz_1e21_V_per_m2": 2.92, "asymmetry": 0.16, "isotope": "2H", "quadrupole_coupling_size_MHz": 0.202, "highest_NQR_line_MHz": 0.16}, "H4": {"Vzz_1e21_V_per_m2": 3.16, "asymmetry": 0.14, "isotope": "2H", "quadrupole_coupling_size_MHz": 0.219, "highest_NQR_line_MHz": 0.171}, "H5": {"Vzz_1e21_V_per_m2": 3.22, "asymmetry": 0.16, "isotope": "2H", "quadrupole_coupling_size_MHz": 0.223, "highest_NQR_line_MHz": 0.176}, "H6": {"Vzz_1e21_V_per_m2": 2.94, "asymmetry": 0.14, "isotope": "2H", "quadrupole_coupling_size_MHz": 0.203, "highest_NQR_line_MHz": 0.159}, "Al": {"Vzz_1e21_V_per_m2": -0.38, "asymmetry": 0.5, "Vzz_axis": "at 15° to its shortest bond (to O)", "isotope": "27Al", "quadrupole_coupling_size_MHz": 1.36, "highest_NQR_line_MHz": 0.389}, "O1": {"Vzz_1e21_V_per_m2": 21.7, "asymmetry": 0.53, "isotope": "17O", "quadrupole_coupling_size_MHz": 13.4, "highest_NQR_line_MHz": 3.83}, "O2": {"Vzz_1e21_V_per_m2": 21.3, "asymmetry": 0.82, "isotope": "17O", "quadrupole_coupling_size_MHz": 13.2, "highest_NQR_line_MHz": 3.59}, "O3": {"Vzz_1e21_V_per_m2": 21.1, "asymmetry": 0.86, "isotope": "17O", "quadrupole_coupling_size_MHz": 13.1, "highest_NQR_line_MHz": 3.53}, "O4": {"Vzz_1e21_V_per_m2": -14.6, "asymmetry": 0.53, "isotope": "17O", "quadrupole_coupling_size_MHz": 9.03, "highest_NQR_line_MHz": 2.58}, "O5": {"Vzz_1e21_V_per_m2": 21.2, "asymmetry": 0.81, "isotope": "17O", "quadrupole_coupling_size_MHz": 13.1, "highest_NQR_line_MHz": 3.58}, "O6": {"Vzz_1e21_V_per_m2": -13.5, "asymmetry": 0.55, "isotope": "17O", "quadrupole_coupling_size_MHz": 8.34, "highest_NQR_line_MHz": 2.38}, "O7": {"Vzz_1e21_V_per_m2": -14.3, "asymmetry": 0.56, "isotope": "17O", "quadrupole_coupling_size_MHz": 8.86, "highest_NQR_line_MHz": 2.52}, "O8": {"Vzz_1e21_V_per_m2": 21.3, "asymmetry": 0.61, "isotope": "17O", "quadrupole_coupling_size_MHz": 13.2, "highest_NQR_line_MHz": 3.71}}}, "ground_state": {"method": "r²SCAN+rVV10", "program": "dft", "energy_above_hull_meV_per_atom": 0, "magnetic_order": "none"}, "notes_on_the_results": {"notes": ["By Löwdin's projections, Al's p orbital along the axis of Vzz holds 0.38 electrons, and the two across it 0.39 each on average. These counts move charge from anions to cations, so they compare only between sites with like neighbours, and to about 0.03 electron. In our tests an imbalance of under 0.2 electron followed the gradient poorly.", "Where the asymmetry is near 1, Vzz's sign and axis say little.", "The remaining notes are on the crystal's structure and ground state.", "Its volume ends 7% smaller and its cell's a ends 7% shorter than in the measured structure from which it began. The calculation leaves out thermal and zero-point expansion."]}, "run_times": {"this_property": ["r²SCAN+rVV10 single point with electric field gradients (62 atoms, 84 k-points): 18 s on 16 vCPUs (AMD EPYC).", "r²SCAN+rVV10 single point (62 atoms, 84 k-points): 22 s on 16 vCPUs (AMD EPYC).", "Together these used 11 vCPU-minutes."]}}